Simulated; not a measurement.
{"material": "amorphous Al₀.₆Y₀.₄O₁.₂₉N₀.₁₄ on GaN", "family": "amorphous insulators on GaN and silicon carbide", "design": {"channel": "GaN", "host": "Al", "guest": "Y", "share": 0.4, "nitrogen": 0.1}, "what": "one cell of amorphous Al₀.₆Y₀.₄O₁.₂₉N₀.₁₄", "formula": "Al28Y19N7O60", "method": "Quenched from the melt with the learned potential PET-MAD, which also gave the vibrations, and relaxed with its cell in r²SCAN (our DFT code). The gap with vibrations is from one snapshot, so its difference from the gap at rest is noisy. A gap is at Γ. It passes over one filled level for every 20 anions, and up to as many empty ones that are spread over fewer than ten atoms. The optical permittivity is from r²SCAN in VASP.", "check_against_measurements": {"summary": "Barriers for holes were compared with 18 photoemission values from three groups, mostly of simple oxides on GaN. A change of insulator within one group's values was 0.63 eV off, against 1.03 eV for predicting no change, but among the metal oxides alone it was hardly better than predicting no change. Barriers for electrons failed the same check (1.6 eV off, no better than no change), and oxynitrides, the interface's own dipole and the other properties are unchecked.", "properties": {"barrier for holes": {"bar": "missed, with an error in a change of 0.63 eV, where 0.5 was allowed and predicting no change gives 1.03", "least_change_taken_as_resolved": "0.65 eV"}}, "failed": {"barrier for electrons": "an error in a change of 1.63 eV, against a bar of 0.50 and 1.60 for predicting no change"}}, "known_limit": "Against 12 measured cases on GaN and SiC, ten of this method's conduction edges were within about 0.8 eV, as often high as low. MgO's was about 3 eV too low, and that of an oxide of Al and Ti 1.5 eV too high. So a change in the barrier for electrons between insulators was no better than predicting none.", "caveats": ["By our own rule, a cell is partly crystallised if its cations' strongest Bragg peak is over half a perfect crystal's. Glassy ones have 0.15 to 0.4 of it, and some lie between.", "The hybrid's gaps of these glasses can miss those of real films by about 2 eV either way. Silica's is 9.9 eV against a measured 8.9 (Afanas'ev and Stesmans, 2000), and MgO's barriers on GaN are 2.3 eV for holes and 0.1 for electrons, against a measured 1.2 and 2.8 (Supardan and colleagues, 2019)."], "quench_ps": 13.8, "partly_crystallised": false, "density_g_cm3": 3.907, "optical_permittivity_zz": 3.301, "gap_ev": {"r2scan": 3.958, "hse06": 4.882, "dielectric_dependent_pbe0": 6.076, "dielectric_dependent_pbe0_with_vibrations": 5.768}, "cations": {"Al": {"anions_around": 4.321, "median_bond_angstrom": 1.808}, "Y": {"anions_around": 6.316, "median_bond_angstrom": 2.313}}, "largest_force_left_ev_angstrom": 0.022, "structure_from_learned_potential": {"lattice_angstrom": [[11.428, 0.0, 0.0], [0.0, 11.428, 0.0], [0.0, 0.0, 11.428]], "sites_fractional": [["O", 0.5616, 0.408, 0.5563], ["O", 0.3989, 0.5168, 0.4157], ["O", 0.1068, 0.4721, 0.2615], ["O", 0.5656, 0.9798, 0.711], ["Al", 0.0327, 0.4701, 0.1089], ["Al", 0.7423, 0.1178, 0.0555], ["Al", 0.4082, 0.6775, 0.7879], ["Al", 0.0799, 0.4396, 0.8665], ["O", 0.8603, 0.2025, 0.9741], ["Y", 0.3788, 0.3929, 0.6642], ["N", 0.7845, 0.2827, 0.7569], ["Al", 0.6388, 0.2552, 0.8269], ["Y", 0.4149, 0.0896, 0.761], ["N", 0.7868, 0.6693, 0.9303], ["O", 0.3035, 0.2197, 0.6589], ["Y", 0.9321, 0.1328, 0.7677], ["Al", 0.0036, 0.2266, 0.0212], ["O", 0.9443, 0.6498, 0.4252], ["O", 0.9862, 0.8582, 0.26], ["Al", 0.9893, 0.2651, 0.4634], ["O", 0.0728, 0.7539, 0.0269], ["Al", 0.4097, 0.2625, 0.2212], ["O", 0.6736, 0.365, 0.9335], ["Al", 0.8256, 0.5605, 0.0375], ["O", 0.6662, 0.4935, 0.349], ["O", 0.0593, 0.5441, 0.7475], ["Al", 0.6649, 0.9911, 0.8267], ["Y", 0.7582, 0.3253, 0.574], ["O", 0.6042, 0.0582, 0.139], ["O", 0.92, 0.1905, 0.5763], ["O", 0.5126, 0.298, 0.3319], ["N", 0.9204, 0.4624, 0.9373], ["O", 0.6117, 0.6987, 0.0969], ["Al", 0.5195, 0.1183, 0.0241], ["O", 0.1366, 0.6938, 0.2821], ["O", 0.7174, 0.1605, 0.488], ["N", 0.4816, 0.266, 0.0765], ["O", 0.1408, 0.2729, 0.4503], ["O", 0.4487, 0.8647, 0.1443], ["Al", 0.6433, 0.7336, 0.9474], ["Y", 0.8916, 0.8607, 0.9268], ["Y", 0.2018, 0.1078, 0.5414], ["O", 0.111, 0.1253, 0.7036], ["Y", 0.8732, 0.5966, 0.7724], ["O", 0.8892, 0.3751, 0.4278], ["O", 0.2965, 0.3655, 0.1878], ["O", 0.2732, 0.1746, 0.8991], ["O", 0.487, 0.5481, 0.7412], ["Y", 0.5404, 0.869, 0.5514], ["O", 0.2001, 0.9188, 0.1645], ["Y", 0.9317, 0.0287, 0.2176], ["Al", 0.1777, 0.6291, 0.6892], ["Y", 0.3217, 0.3639, 0.983], ["O", 0.3225, 0.1421, 0.2716], ["O", 0.1946, 0.9354, 0.4461], ["O", 0.7469, 0.5373, 0.6333], ["O", 0.2726, 0.8534, 0.9375], ["Al", 0.8512, 0.0761, 0.4644], ["Al", 0.4573, 0.6321, 0.0561], ["O", 0.1487, 0.4677, 0.0062], ["Y", 0.1874, 0.0153, 0.9895], ["Al", 0.2127, 0.7145, 0.9659], ["O", 0.7819, 0.0021, 0.3368], ["Al", 0.6285, 0.5975, 0.2227], ["O", 0.4782, 0.5644, 0.2028], ["O", 0.5004, 0.2687, 0.7664], ["O", 0.4656, 0.4899, 0.9873], ["Y", 0.628, 0.1268, 0.326], ["O", 0.8188, 0.9815, 0.0759], ["N", 0.6421, 0.1223, 0.9172], ["O", 0.2857, 0.5583, 0.6039], ["Al", 0.8239, 0.3411, 0.9008], ["Al", 0.1015, 0.8023, 0.174], ["O", 0.7623, 0.2096, 0.1877], ["O", 0.6941, 0.4841, 0.1188], ["Al", 0.0113, 0.5955, 0.2973], ["O", 0.6815, 0.8781, 0.9253], ["N", 0.4821, 0.7326, 0.9188], ["O", 0.5302, 0.9596, 0.369], ["O", 0.9694, 0.1452, 0.3652], ["Al", 0.4174, 0.8659, 0.9915], ["Al", 0.1905, 0.2326, 0.7823], ["Y", 0.6363, 0.875, 0.2021], ["Al", 0.5937, 0.5428, 0.6341], ["Al", 0.8396, 0.8776, 0.6501], ["Al", 0.3944, 0.641, 0.5183], ["O", 0.7257, 0.8133, 0.5713], ["O", 0.6773, 0.7205, 0.3066], ["O", 0.017, 0.0062, 0.9069], ["Y", 0.1493, 0.2617, 0.2576], ["Al", 0.2801, 0.8455, 0.5622], ["O", 0.92, 0.9515, 0.5386], ["O", 0.4256, 0.0167, 0.9554], ["Al", 0.5299, 0.435, 0.4021], ["O", 0.3439, 0.9822, 0.6085], ["N", 0.9136, 0.5596, 0.1737], ["O", 0.3609, 0.7748, 0.4405], ["O", 0.989, 0.3249, 0.1409], ["O", 0.8069, 0.9835, 0.7604], ["Al", 0.5764, 0.3989, 0.0451], ["Y", 0.7542, 0.6545, 0.4603], ["O", 0.301, 0.6517, 0.0788], ["O", 0.1543, 0.7588, 0.6028], ["O", 0.0847, 0.1332, 0.1123], ["Y", 0.3424, 0.9373, 0.293], ["O", 0.5547, 0.6524, 0.5329], ["O", 0.0555, 0.2737, 0.8773], ["Y", 0.289, 0.5578, 0.255], ["Y", 0.0389, 0.8205, 0.447], ["Y", 0.8166, 0.3812, 0.2477], ["O", 0.3937, 0.7593, 0.6543], ["O", 0.9142, 0.7781, 0.7388], ["O", 0.2541, 0.6515, 0.8264], ["O", 0.2284, 0.3866, 0.8014]]}, "structure_after_r2scan": {"lattice_angstrom": [[11.599, 0.024, 0.089], [0.024, 11.432, 0.077], [0.089, 0.077, 11.226]], "sites_fractional": [["O", 0.5641, 0.4068, 0.5587], ["O", 0.3987, 0.5105, 0.4264], ["O", 0.106, 0.4704, 0.2628], ["O", 0.5678, 0.986, 0.7069], ["Al", 0.0318, 0.4702, 0.1106], ["Al", 0.743, 0.1179, 0.0522], ["Al", 0.4077, 0.6753, 0.7901], ["Al", 0.0813, 0.4386, 0.8666], ["O", 0.8636, 0.2018, 0.9714], ["Y", 0.3787, 0.3953, 0.6565], ["N", 0.7844, 0.2859, 0.7544], ["Al", 0.6384, 0.2599, 0.8251], ["Y", 0.4166, 0.0932, 0.7585], ["N", 0.7877, 0.6703, 0.9313], ["O", 0.3072, 0.2211, 0.6539], ["Y", 0.934, 0.1334, 0.7649], ["Al", 0.0032, 0.2296, 0.0193], ["O", 0.9443, 0.6505, 0.4327], ["O", 0.9891, 0.859, 0.2649], ["Al", 0.9875, 0.2652, 0.4617], ["O", 0.0802, 0.7511, 0.0323], ["Al", 0.4064, 0.2612, 0.2248], ["O", 0.674, 0.3649, 0.9352], ["Al", 0.8267, 0.5596, 0.0401], ["O", 0.6674, 0.4899, 0.3534], ["O", 0.0604, 0.5464, 0.7498], ["Al", 0.6648, 0.9941, 0.8237], ["Y", 0.758, 0.3306, 0.57], ["O", 0.6069, 0.0549, 0.1362], ["O", 0.9145, 0.1879, 0.5728], ["O", 0.5074, 0.2969, 0.3354], ["N", 0.92, 0.4604, 0.9393], ["O", 0.6089, 0.6956, 0.0977], ["Al", 0.5224, 0.1172, 0.0224], ["O", 0.1357, 0.6906, 0.2895], ["O", 0.7173, 0.1697, 0.4794], ["N", 0.4817, 0.2629, 0.0782], ["O", 0.1364, 0.2697, 0.4467], ["O", 0.4482, 0.8637, 0.144], ["Al", 0.6433, 0.733, 0.9467], ["Y", 0.8863, 0.8617, 0.9215], ["Y", 0.2104, 0.1099, 0.5349], ["O", 0.1116, 0.1327, 0.6957], ["Y", 0.8738, 0.5965, 0.7705], ["O", 0.8938, 0.3814, 0.4297], ["O", 0.297, 0.365, 0.1887], ["O", 0.2709, 0.1705, 0.8964], ["O", 0.4824, 0.5465, 0.7404], ["Y", 0.5382, 0.8698, 0.5522], ["O", 0.2009, 0.9176, 0.166], ["Y", 0.9305, 0.0261, 0.2146], ["Al", 0.1788, 0.6308, 0.6951], ["Y", 0.3258, 0.3655, 0.98], ["O", 0.3188, 0.1416, 0.2786], ["O", 0.1942, 0.9347, 0.4489], ["O", 0.7435, 0.5402, 0.6358], ["O", 0.2775, 0.853, 0.9372], ["Al", 0.8477, 0.0809, 0.4596], ["Al", 0.46, 0.6307, 0.0609], ["O", 0.1483, 0.4621, 0.0074], ["Y", 0.1826, 0.0116, 0.9844], ["Al", 0.2183, 0.7145, 0.9719], ["O", 0.7794, 0.0048, 0.334], ["Al", 0.6295, 0.5942, 0.2255], ["O", 0.48, 0.5613, 0.2122], ["O", 0.4979, 0.2727, 0.772], ["O", 0.4687, 0.4889, 0.9924], ["Y", 0.6255, 0.1275, 0.3224], ["O", 0.8204, 0.9819, 0.0712], ["N", 0.6456, 0.1247, 0.9146], ["O", 0.2837, 0.5617, 0.6065], ["Al", 0.8226, 0.3418, 0.9003], ["Al", 0.1039, 0.8012, 0.18], ["O", 0.7555, 0.2134, 0.1823], ["O", 0.6951, 0.4826, 0.1213], ["Al", 0.0105, 0.5921, 0.3035], ["O", 0.6786, 0.8782, 0.9232], ["N", 0.4837, 0.7316, 0.9184], ["O", 0.5298, 0.9579, 0.3676], ["O", 0.9613, 0.1537, 0.3554], ["Al", 0.4197, 0.8664, 0.989], ["Al", 0.1915, 0.2338, 0.7787], ["Y", 0.6318, 0.8728, 0.2039], ["Al", 0.5926, 0.5417, 0.635], ["Al", 0.8348, 0.8804, 0.645], ["Al", 0.3953, 0.6422, 0.5217], ["O", 0.7212, 0.8159, 0.571], ["O", 0.6808, 0.7172, 0.3051], ["O", 0.0171, 0.0004, 0.9001], ["Y", 0.1467, 0.2604, 0.2535], ["Al", 0.2804, 0.8463, 0.5637], ["O", 0.9158, 0.9534, 0.532], ["O", 0.4323, 0.0167, 0.9511], ["Al", 0.5301, 0.4338, 0.4027], ["O", 0.3482, 0.9817, 0.6058], ["N", 0.9134, 0.5587, 0.1778], ["O", 0.3585, 0.7733, 0.4384], ["O", 0.9878, 0.3241, 0.1422], ["O", 0.8066, 0.9851, 0.7583], ["Al", 0.5775, 0.3964, 0.0495], ["Y", 0.7555, 0.6571, 0.4626], ["O", 0.3053, 0.6489, 0.0849], ["O", 0.1565, 0.7625, 0.6113], ["O", 0.0832, 0.132, 0.1075], ["Y", 0.3413, 0.9349, 0.2939], ["O", 0.5538, 0.6524, 0.5323], ["O", 0.0562, 0.2751, 0.8728], ["Y", 0.2875, 0.5536, 0.2622], ["Y", 0.0403, 0.8189, 0.4554], ["Y", 0.8181, 0.3778, 0.2498], ["O", 0.3936, 0.7591, 0.6551], ["O", 0.9108, 0.7778, 0.7295], ["O", 0.2567, 0.6489, 0.8321], ["O", 0.2299, 0.3866, 0.7989]]}, "run_times": ["r²SCAN and HSE06 on the channel's crystal in our DFT code (4 atoms): 11 s on 16 vCPUs (Intel Xeon).", "melt, quench and vibrations of the glass with PET-MAD, 6 runs (114 atoms): 3,074 to 3,183 s each on 4 vCPUs (AMD EPYC).", "r²SCAN relaxation of the glass in our DFT code, 6 runs (114 atoms): 112 to 227 s each on 16 vCPUs (AMD EPYC).", "levels of the glass in our DFT code, once with HSE06 and twice with dielectric-dependent PBE0, 6 runs (114 atoms): 201 to 405 s each on 16 vCPUs (AMD EPYC, Intel Xeon).", "melt and quench of the insulator on the channel with PET-MAD, 10 runs (298 atoms): 1,437 to 3,565 s each on 16 vCPUs (AMD EPYC).", "r²SCAN relaxation of the stack in our DFT code, 10 runs (388 atoms): 409 to 1,476 s each on 16 vCPUs (AMD EPYC, Intel Xeon)."]}